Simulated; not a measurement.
{"material": "amorphous Al₄₅Sr₃₃Hf₂₂ oxide", "family": "amorphous high-κ oxides", "design": {"base": "Al", "second": "Hf", "second_percent": 22, "third": "Sr", "third_percent": 33, "fourth": null, "fourth_percent": 0, "nitrogen": 0}, "nominal_atomic_percent": {"Al": 18.4, "Hf": 9.0, "O": 59.1, "Sr": 13.5}, "method": "One cell of this glass, which learned potentials quenched from the melt and DFT then relaxed. One cell's values scatter about the glass's. Springs kept the hot anions from pairing. So fast a quench leaves more disorder than a real glass has, and the composition may really crystallise or unmix. VASP then calculated the cells in r²SCAN+rVV10 at one k-point, without spin. A learned potential proposes how the ions follow a strain or a field, and directions in which it slides are pinned. That can leave one cell's modulus a fifth too high. The moduli are Voigt's averages, an upper bound. Neighbours are counted within 1.32 times the cation's usual distance to its three nearest anions, and their means are over the cations. The mean bond length averages each kind of bond's median. The formation energy is from the elements' crystals and molecules, with no correction. The electrons' responses are plain r²SCAN's. The spectrum is of independent electrons on a finer mesh, with the empty bands raised by HSE06's shift. Tauc's line is fitted where α is 30,000 to 200,000 per cm, and no gap is given where it ends well below the cells' lowest transitions. The index is at 633 nm, from ε∞ in a finite field, with that spectrum's dispersion.", "check_against_measurements": {"summary": "Against measurements on dense films and bulk glasses of oxides and oxynitrides, this method's mean error, and its root-mean-square error in a change, were: density 1% low and 5% (45 cases); Young's modulus 18% low and 21% (29 cases); index 1% high and 3% (34 cases); dielectric constant κ 3% low and 37% (76 cases); Tauc gap 13% low and 23% (31 cases, and 1 with no value). Over amorphous materials of all sorts, they were 1% high and 2% for 50 bond lengths, and 1% high and 13% for 53 coordination numbers. No formation energy or thermal conductivity was compared.", "properties": {"density": {"bar": "met", "least_change_taken_as_resolved": "12%"}, "Young's modulus": {"bar": "missed, with an error in a change of 21% (23% among films), against a bar of 11% and 64% for predicting no change", "least_change_taken_as_resolved": "26%"}, "refractive index": {"bar": "missed, with an error in a change of 4.1% among films, against a bar of 3.5% and 19% for predicting no change", "least_change_taken_as_resolved": "7%"}, "dielectric constant κ": {"bar": "missed, with an error in a change of 37% (45% among films), against a bar of 15% and 90% for predicting no change", "least_change_taken_as_resolved": "57%"}, "Tauc gap": {"bar": "missed, with an error in a change of 23%, against a bar of 9% and 39% for predicting no change", "least_change_taken_as_resolved": "26%"}, "mean bond length": {"bar": "missed, with an error in a change of 2.7% among films, against a bar of 2% and 22% for predicting no change", "least_change_taken_as_resolved": "4%"}, "mean coordination number": {"bar": "missed, with an error in a change of 13% (15% among films), against a bar of 10% and 69% for predicting no change", "least_change_taken_as_resolved": "17%"}}}, "atoms_in_the_cell": {"Al": 18, "Hf": 8, "O": 57, "Sr": 14}, "density_g_per_cm3": 4.957, "youngs_modulus_gpa": 101.119, "mean_coordination": 5.525, "mean_bond_length_angstrom": 2.211, "formation_energy_ev_per_atom": -3.375, "bulk_modulus_gpa": 84.884, "shear_modulus_gpa": 38.848, "failures": [], "structure_from_the_learned_potential": {"cubic_cell_side_angstrom": 11.108, "positions_angstrom": {"Al": [[8.876, 10.267, 6.761], [9.594, 8.372, 4.689], [5.555, 1.047, 4.469], [6.662, 6.719, 9.923], [0.037, 4.097, 5.732], [0.171, 10.58, 4.581], [8.902, 7.977, 8.835], [0.155, 2.404, 10.64], [3.128, 4.646, 5.494], [6.856, 5.783, 1.844], [5.754, 10.121, 6.582], [10.928, 4.557, 8.489], [9.252, 5.987, 4.124], [3.245, 3.081, 10.452], [10.507, 0.429, 1.76], [1.367, 6.766, 4.09], [7.799, 10.443, 2.566], [5.876, 4.394, 4.276]], "Hf": [[1.486, 8.763, 1.683], [8.386, 5.295, 6.899], [3.052, 9.613, 4.488], [4.869, 8.597, 1.079], [9.063, 2.245, 8.119], [3.496, 5.316, 8.817], [2.307, 1.875, 4.412], [3.699, 9.153, 9.423]], "O": [[1.887, 1.981, 10.538], [7.39, 1.766, 9.061], [4.224, 5.001, 4.217], [10.56, 7.53, 9.04], [2.965, 4.822, 10.761], [9.77, 4.39, 4.457], [10.5, 1.39, 9.399], [3.304, 7.374, 8.518], [7.281, 5.736, 0.174], [5.503, 6.909, 2.094], [9.032, 9.694, 8.387], [8.032, 3.327, 6.626], [3.076, 2.899, 5.856], [11.066, 8.19, 0.661], [2.344, 7.81, 5.128], [2.426, 2.761, 2.674], [8.958, 10.789, 1.258], [6.703, 5.404, 5.501], [0.884, 10.698, 1.181], [0.001, 4.108, 10.285], [1.458, 5.189, 5.041], [3.938, 5.239, 6.87], [0.027, 3.15, 7.326], [6.329, 4.315, 2.556], [5.94, 2.724, 4.708], [8.636, 9.139, 3.474], [7.834, 8.161, 10.206], [10.28, 9.597, 5.733], [2.786, 8.401, 0.157], [7.375, 9.593, 6.162], [10.627, 2.076, 1.148], [1.021, 9.384, 3.599], [4.547, 2.662, 0.4], [3.924, 0.536, 3.879], [7.694, 6.779, 8.159], [6.975, 0.458, 3.6], [1.73, 6.628, 2.382], [1.446, 5.364, 8.444], [5.294, 9.603, 8.188], [10.694, 7.092, 4.042], [9.175, 0.855, 6.634], [5.453, 0.648, 6.192], [4.624, 10.294, 10.944], [9.079, 4.316, 8.661], [5.6, 5.428, 9.101], [5.28, 7.76, 10.426], [8.265, 6.295, 2.751], [8.631, 7.068, 5.413], [10.419, 5.476, 6.788], [1.705, 0.03, 5.318], [0.503, 2.669, 4.711], [3.678, 3.172, 8.755], [4.773, 9.127, 5.439], [2.139, 10.141, 8.728], [6.572, 9.438, 1.766], [10.371, 0.49, 3.524], [3.505, 9.235, 2.585]], "Sr": [[6.627, 3.498, 10.592], [3.858, 4.771, 1.904], [0.314, 3.839, 2.536], [5.574, 2.859, 7.17], [1.841, 1.523, 7.939], [5.387, 7.105, 7.031], [8.63, 2.096, 4.594], [1.102, 7.437, 7.279], [0.003, 10.025, 9.906], [6.956, 10.5, 10.004], [0.983, 6.31, 10.716], [8.857, 8.046, 1.177], [3.304, 0.754, 1.251], [6.558, 7.975, 4.131]]}}, "structure_relaxed_by_dft": {"cubic_cell_side_angstrom": 11.072, "positions_angstrom": {"Al": [[8.849, 10.242, 6.74], [9.59, 8.351, 4.667], [5.527, 1.049, 4.456], [6.631, 6.679, 9.886], [0.038, 4.083, 5.711], [0.17, 10.58, 4.602], [8.85, 7.96, 8.809], [0.154, 2.396, 10.608], [3.13, 4.632, 5.468], [6.842, 5.753, 1.835], [5.737, 10.094, 6.567], [10.891, 4.562, 8.456], [9.232, 5.975, 4.107], [3.236, 3.046, 10.41], [10.461, 0.439, 1.756], [1.378, 6.734, 4.081], [7.771, 10.411, 2.551], [5.868, 4.381, 4.248]], "Hf": [[1.483, 8.745, 1.697], [8.365, 5.297, 6.869], [3.038, 9.597, 4.488], [4.842, 8.552, 1.078], [9.044, 2.251, 8.078], [3.482, 5.281, 8.783], [2.293, 1.871, 4.397], [3.687, 9.114, 9.398]], "O": [[1.878, 1.951, 10.523], [7.37, 1.761, 9.027], [4.218, 4.987, 4.188], [10.501, 7.487, 9.018], [2.947, 4.785, 10.723], [9.737, 4.38, 4.446], [10.466, 1.385, 9.367], [3.292, 7.341, 8.484], [7.284, 5.717, 0.172], [5.488, 6.867, 2.081], [8.999, 9.678, 8.371], [8.018, 3.328, 6.591], [3.073, 2.891, 5.832], [11.024, 8.175, 0.673], [2.346, 7.779, 5.12], [2.417, 2.76, 2.653], [8.911, 10.774, 1.23], [6.696, 5.406, 5.454], [0.874, 10.678, 1.19], [0.011, 4.1, 10.248], [1.459, 5.16, 5.017], [3.951, 5.212, 6.842], [0.015, 3.138, 7.302], [6.329, 4.27, 2.527], [5.923, 2.721, 4.699], [8.629, 9.12, 3.455], [7.781, 8.144, 10.176], [10.26, 9.566, 5.734], [2.77, 8.383, 0.155], [7.353, 9.563, 6.14], [10.565, 2.085, 1.144], [1.027, 9.389, 3.61], [4.55, 2.634, 0.383], [3.899, 0.529, 3.868], [7.645, 6.766, 8.129], [6.935, 0.465, 3.565], [1.739, 6.614, 2.37], [1.442, 5.359, 8.402], [5.28, 9.572, 8.172], [10.678, 7.069, 4.011], [9.159, 0.86, 6.593], [5.428, 0.653, 6.179], [4.62, 10.253, 10.916], [9.048, 4.316, 8.634], [5.589, 5.369, 9.078], [5.232, 7.7, 10.382], [8.23, 6.285, 2.751], [8.631, 7.053, 5.407], [10.4, 5.468, 6.763], [1.702, 0.049, 5.347], [0.49, 2.652, 4.696], [3.621, 3.141, 8.706], [4.754, 9.099, 5.433], [2.107, 10.075, 8.687], [6.549, 9.387, 1.771], [10.327, 0.49, 3.516], [3.496, 9.191, 2.588]], "Sr": [[6.671, 3.439, 10.643], [3.844, 4.757, 1.882], [0.313, 3.837, 2.516], [5.56, 2.872, 7.173], [1.829, 1.487, 7.898], [5.354, 7.092, 7.002], [8.592, 2.104, 4.561], [1.09, 7.449, 7.263], [11.059, 10.0, 9.894], [6.946, 10.489, 9.989], [0.986, 6.305, 10.684], [8.817, 8.009, 1.165], [3.302, 0.744, 1.258], [6.543, 7.956, 4.11]]}}, "run_times": ["melt and quench on the learned potential PET-MAD-S 1.6 (with VASP's single points, to correct its pressure), 6 runs (97 to 100 atoms): 6,326 to 8,059 s each on 4 vCPUs (AMD EPYC).", "r²SCAN+rVV10 relaxation in VASP, 6 runs (97 to 100 atoms): 188 to 840 s each on 16 vCPUs (AMD EPYC, Intel Xeon).", "r²SCAN response to a field in VASP, 4 runs (98 to 100 atoms): 892 to 1,759 s each on 16 vCPUs (AMD EPYC, Intel Xeon).", "r²SCAN+rVV10 force constants in VASP, 4 runs (98 to 100 atoms): 432 to 800 s each on 16 vCPUs (AMD EPYC, Intel Xeon).", "r²SCAN+rVV10 elastic constants in VASP, 6 runs (97 to 100 atoms): 815 to 2,261 s each on 16 vCPUs (AMD EPYC, Intel Xeon).", "HSE06 levels in VASP, 4 runs (98 to 100 atoms): 155 to 188 s each on 16 vCPUs (AMD EPYC, Intel Xeon).", "r²SCAN optical spectrum in VASP, 4 runs (98 to 100 atoms): 323 to 684 s each on 16 vCPUs (AMD EPYC)."]}